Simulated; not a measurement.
{"formula": "KCaVCl6", "space_group": "P-31c", "property": "Bader charges", "method": {"name": "r²SCAN+U+rVV10 (U = 1 eV on V), with Bader's analysis of the density", "program": "our DFT code", "known_error": "In our tests on over 100 crystals, our DFT code's and VASP's mean charges of an element differed by 0.01 e in the median, and by about 0.3 e at most, in perchlorates, where our DFT code's match a calculation with all the electrons."}, "notes": ["A Bader charge is not an oxidation state: in a salt it's usually smaller, and in an alloy it also counts how the atoms share the space.", "Our own script averages the atoms' charges, and gives any maximum of the density on a bond between two like atoms of a non-metal or metalloid to those atoms.", "The remaining notes are on the crystal's structure and ground state.", "In our tests on five chlorides and bromides, the gap in r²SCAN with a U was up to 1.5 eV too narrow.", "r²SCAN+U+rVV10 can choose the wrong magnetic order, or give one to a crystal that really has none."], "caution": "The crystal's structure or ground state is in some doubt; see the notes after the results.", "structure": {"cell": {"a": 6.72, "c": 12.894}, "sites": [["K", "2b", 0, 0, 0], ["Ca", "2c", "1/3", "2/3", 0.25], ["V", "2d", "2/3", "1/3", 0.25], ["Cl", "12i", 0.0361, 0.3828, 0.6418]], "relaxed_in": "r²SCAN+U+rVV10 (U = 1 eV on V)", "starting_structure": "a calculated one from the Alexandria database"}, "values": {"mean_charges_e": {"K": 0.87, "Ca": 1.6, "V": 1.8, "Cl": -0.71}, "mean_basin_volumes_Å3": {"K": 21.3, "Ca": 13.2, "V": 9.4, "Cl": 33.8}}, "ground_state": {"method": "r²SCAN+U+rVV10", "program": "our DFT code", "energy_above_hull_meV_per_atom": 22, "magnetic_order": "ferromagnetic", "kind_of_order_is_decided_in_this_method": false}, "notes_on_the_results": {"notes": ["The basins leave out 2% of the cell, where the density is under 0.001 electrons per bohr³.", "The remaining notes are on the crystal's structure and ground state.", "The magnetic order is undecided, since the lowest states are too close to rank with confidence."]}, "run_times": {"this_property": ["Our DFT code, r²SCAN+U+rVV10 single point with Bader charges (18 atoms, 108 k-points, spin-polarised): 44 s on 16 vCPUs (Intel Xeon)."]}}